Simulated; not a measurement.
{"formula": "HfTa4Mo", "space_group": "C2/m", "property": "electric field gradients and quadrupole couplings", "method": {"name": "r²SCAN", "program": "dft", "known_error": "In our tests on 74 crystals, 83 quadrupole couplings of various elements lay typically 10% from the measured ones, and within 25% four times in five, though small ones can be far off."}, "notes": ["The gradients are for atoms at rest. Vzz is the tensor's principal value of largest size. A coupling is the size of eQVzz/h, for the isotope's tabulated quadrupole moment Q (Stone, IAEA, INDC(NDS)-0833, 2021). A site's number counts its element's sites in the structure's order.", "Spin–orbit coupling is left out, which can move the gradients at and beside Hf and Ta. In our tests it moved some heavy elements' by next to nothing, and Bi's in Bi₂Se₃ by over half."], "caution": "Some of these results are doubtful; see the notes after them.", "values": {"sites": {"Hf": {"Vzz_1e21_V_per_m2": -4.99, "asymmetry": 0.15, "Vzz_axis": "at 76° to its shortest bond (to Ta)", "isotope": "177Hf", "quadrupole_coupling_size_MHz": 407, "highest_NQR_line_MHz": 87.0}, "Ta1": {"Vzz_1e21_V_per_m2": 7.47, "asymmetry": 0.79, "isotope": "181Ta", "quadrupole_coupling_size_MHz": 573, "highest_NQR_line_MHz": 115}, "Ta2": {"Vzz_1e21_V_per_m2": 7.06, "asymmetry": 0.88, "isotope": "181Ta", "quadrupole_coupling_size_MHz": 541, "highest_NQR_line_MHz": 106}, "Mo": {"Vzz_1e21_V_per_m2": 3.35, "asymmetry": 0.13, "isotope": "95Mo", "quadrupole_coupling_size_MHz": 1.78, "highest_NQR_line_MHz": 0.534}}}, "structure": {"cell": {"a": 10.373, "b": 3.258, "c": 6.84, "beta": 109.03}, "sites": [["Hf", "2a", 0, 0, 0], ["Ta", "4i", 0.3279, 0, 0.1796], ["Ta", "4i", 0.3417, 0, 0.6504], ["Mo", "2c", 0, 0, 0.5]], "relaxed_in": "r²SCAN", "starting_structure": "a calculated one from the Alexandria database"}, "ground_state": {"method": "r²SCAN", "program": "dft", "energy_above_hull_meV_per_atom": 92, "magnetic_order": "none"}, "notes_on_the_results": {"notes": ["At Ta1, Ta2 and Mo, a coarser mesh of k-points may change the gradient by up to a quarter, or by 0.04 × 10²¹ V/m² where it is small.", "Where the asymmetry is near 1, Vzz's sign and axis say little."]}, "run_times": {"this_property": ["r²SCAN single point with electric field gradients, 2 runs (6 atoms): 13 s (1,800 k-points) and 22 s (3,840 k-points) on 16 vCPUs (AMD EPYC)."]}}